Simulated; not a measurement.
{"material": "amorphous La₀.₆Al₀.₄O₁.₅ on SiGe", "family": "amorphous insulators on silicon, germanium and other cubic channels", "design": {"channel": "SiGe", "host": "La", "guest": "Al", "share": 0.4, "nitrogen": 0}, "what": "one periodic stack of amorphous La₀.₆Al₀.₄O₁.₅ and SiGe(001), with two interfaces", "formula": "Al19La29Ge44O88Si44", "method": "A stack is periodic, with two abrupt interfaces on SiGe(001), and has no native oxide, interlayer, hydrogen or fixed charge. The insulator has just enough extra anions to take the electrons of the faces' cut bonds. The channel is an unstrained, ordered cell of eight atoms, and not a random alloy. The insulator was melted and quenched between the faces by the learned potential PET-MAD, with every mass set to 25 u, under restraints that keep the channel whole, its back bonds free of anions, the anions apart and the film unpolarised. Then r²SCAN relaxed it for up to about eight steps at one k-point, with the channel's inner planes held, and lined up the two sides by the potentials at their atoms. The insulator's edges are medians over 6 cells of the glass alone, which PET-MAD quenched and r²SCAN relaxed. They are from PBE0 with 1/ε∞ of exact exchange, in one snapshot of PET-MAD's zero-point and 300 K vibrations. The channel's edges are HSE06's at r²SCAN's lattice, with the valence edge raised as spin–orbit coupling raises r²SCAN's. The code is our DFT code, but for the channel's lattice and spin–orbit shift and the glass's ε∞, which are VASP's.", "check_against_measurements": {"summary": "This method failed its check, against internal photoemission from one group on 12 channels and photoemission from seven groups on silicon. Between channels, a change in the insulator's conduction edge over the channel's valence edge was 0.68 eV off (root mean square), where 0.5 was allowed and predicting no change gives 0.70. A change of insulator was 0.69 eV off for electrons, against 0.64, and 0.87 for holes, against 0.92. Without silica, both were about twice as far off as predicting no change. Against internal photoemission, the conduction edges of insulators other than silica lay 0.5 eV too low on silicon, on average, and 0.5 eV too high on germanium. Barriers for holes were 0.7 eV too high on average, and Al₂O₃'s and HfO₂'s on silicon 0.9 to 2.3 eV too high. Nine of the alloy channels weren't compared, SiGe among them. The channel's gap, which the barrier for electrons subtracts, is unchecked, as are the density, the permittivity and the bonds.", "properties": {}}, "caveats": ["The potential feels no long-range field, and it sets where the ions near the interface end up, and so the interface's dipole. Melting eight pairs again in r²SCAN moved their mean barriers by up to 0.7 eV, and the standard errors leave that out.", "A stack has a gap if r²SCAN gives it over 0.3 eV at its one k-point. The others are averaged in, and the mean is unsound if they are the majority.", "By our own rule, a cell is partly crystallised if its cations' strongest Bragg peak is over half a perfect crystal's. Glassy ones have 0.15 to 0.4 of it, and some lie between.", "The hybrid's gaps of these glasses can miss those of real films by about 2 eV either way. Silica's is 9.9 eV against a measured 8.9 (Afanas'ev and Stesmans, 2000)."], "this_stack": {"electron_barrier_ev": 2.745, "hole_barrier_ev": 2.343, "r2scan_gap_at_one_k_point_ev": 0.46}, "mean_of_all_stacks": {"electron_barrier_ev": 2.449, "hole_barrier_ev": 2.639, "percent_with_a_gap": 60.0}, "partly_crystallised": false, "strongest_bragg_peak_of_the_cations": 0.233, "mean_atom_of_the_channel_faces": {"bonds_to_insulator_anions": 1.938, "bonds_to_insulator_cations": 0.0, "bonds_along_the_face": 0.0, "share_with_under_four_bonds": 0.062}, "largest_force_left_ev_angstrom": 0.088, "quench_ps": 13.8, "structure_from_learned_potential": {"lattice_angstrom": [[11.106, 0.0, 0.0], [0.0, 11.106, 0.0], [0.0, 0.0, 33.699]], "sites_fractional": [["Si", 0.982, 0.9852, 0.4111], ["Ge", 0.2747, 0.2685, 0.4098], ["Si", 0.0356, 0.5049, 0.4145], ["Ge", 0.238, 0.736, 0.4085], ["Si", 0.5338, 0.0128, 0.411], ["Ge", 0.745, 0.2372, 0.4223], ["Si", 0.487, 0.4743, 0.4112], ["Ge", 0.76, 0.7679, 0.4121], ["Si", 0.1283, 0.374, 0.3687], ["Ge", 0.3892, 0.1212, 0.3711], ["Si", 0.1187, 0.8767, 0.37], ["Ge", 0.3852, 0.619, 0.3696], ["Si", 0.6278, 0.3629, 0.3732], ["Ge", 0.8769, 0.1326, 0.3723], ["Si", 0.6265, 0.8761, 0.3674], ["Ge", 0.882, 0.6144, 0.3755], ["Si", 0.0035, 0.2489, 0.3299], ["Ge", 0.2489, 0.0024, 0.3308], ["Si", 0.9994, 0.7455, 0.3308], ["Ge", 0.249, 0.503, 0.3285], ["Si", 0.5054, 0.2496, 0.3294], ["Ge", 0.7524, 0.0053, 0.3292], ["Si", 0.5032, 0.7495, 0.3292], ["Ge", 0.7459, 0.498, 0.3323], ["Si", 0.1223, 0.125, 0.2884], ["Ge", 0.3778, 0.375, 0.2884], ["Si", 0.1223, 0.625, 0.2884], ["Ge", 0.3778, 0.875, 0.2884], ["Si", 0.6223, 0.125, 0.2884], ["Ge", 0.8778, 0.375, 0.2884], ["Si", 0.6223, 0.625, 0.2884], ["Ge", 0.8778, 0.875, 0.2884], ["Si", 0.0027, 0.0, 0.2472], ["Ge", 0.2472, 0.25, 0.2472], ["Si", 0.0027, 0.5, 0.2472], ["Ge", 0.2472, 0.75, 0.2472], ["Si", 0.5027, 0.0, 0.2472], ["Ge", 0.7472, 0.25, 0.2472], ["Si", 0.5027, 0.5, 0.2472], ["Ge", 0.7472, 0.75, 0.2472], ["Si", 0.1223, 0.375, 0.206], ["Ge", 0.3778, 0.125, 0.206], ["Si", 0.1223, 0.875, 0.206], ["Ge", 0.3778, 0.625, 0.206], ["Si", 0.6223, 0.375, 0.206], ["Ge", 0.8778, 0.125, 0.206], ["Si", 0.6223, 0.875, 0.206], ["Ge", 0.8778, 0.625, 0.206], ["Si", 0.0027, 0.25, 0.1648], ["Ge", 0.2472, 0.0, 0.1648], ["Si", 0.0027, 0.75, 0.1648], ["Ge", 0.2472, 0.5, 0.1648], ["Si", 0.5027, 0.25, 0.1648], ["Ge", 0.7472, 0.0, 0.1648], ["Si", 0.5027, 0.75, 0.1648], ["Ge", 0.7472, 0.5, 0.1648], ["Si", 0.1223, 0.125, 0.1236], ["Ge", 0.3778, 0.375, 0.1236], ["Si", 0.1223, 0.625, 0.1236], ["Ge", 0.3778, 0.875, 0.1236], ["Si", 0.6223, 0.125, 0.1236], ["Ge", 0.8778, 0.375, 0.1236], ["Si", 0.6223, 0.625, 0.1236], ["Ge", 0.8778, 0.875, 0.1236], ["Si", 0.0026, 0.9994, 0.0821], ["Ge", 0.2459, 0.2569, 0.0815], ["Si", 0.0009, 0.5027, 0.0805], ["Ge", 0.2525, 0.7483, 0.0809], ["Si", 0.4994, 0.0018, 0.0833], ["Ge", 0.7517, 0.2512, 0.081], ["Si", 0.5004, 0.5032, 0.0805], ["Ge", 0.7484, 0.753, 0.0819], ["Si", 0.1208, 0.3793, 0.0375], ["Ge", 0.3916, 0.1414, 0.0429], ["Si", 0.1268, 0.8779, 0.0416], ["Ge", 0.3856, 0.6333, 0.0354], ["Si", 0.6284, 0.3829, 0.0407], ["Ge", 0.8873, 0.1275, 0.0391], ["Si", 0.6151, 0.8762, 0.0421], ["Ge", 0.8882, 0.6419, 0.0391], ["Si", 0.0271, 0.2308, 0.9957], ["Ge", 0.2424, 0.0298, 0.0068], ["Si", 0.0353, 0.7431, 0.9958], ["Ge", 0.2345, 0.5239, 0.9955], ["Si", 0.5363, 0.2379, 0.0], ["Ge", 0.7297, 0.0162, 0.0038], ["Si", 0.5294, 0.7453, 0.9936], ["Ge", 0.7361, 0.5353, 0.0016], ["La", 0.3167, 0.2448, 0.5617], ["La", 0.5514, 0.282, 0.7663], ["Al", 0.8667, 0.8773, 0.9289], ["O", 0.1673, 0.3805, 0.8272], ["La", 0.2781, 0.0058, 0.4816], ["O", 0.8303, 0.373, 0.5579], ["O", 0.8511, 0.098, 0.7068], ["O", 0.6568, 0.7504, 0.8161], ["O", 0.1766, 0.0958, 0.5316], ["O", 0.6375, 0.1403, 0.9851], ["O", 0.5169, 0.0487, 0.912], ["O", 0.0528, 0.8207, 0.5943], ["O", 0.1287, 0.6185, 0.4238], ["Al", 0.2098, 0.2717, 0.7925], ["Al", 0.1833, 0.2897, 0.7025], ["Al", 0.5615, 0.0961, 0.6216], ["La", 0.9119, 0.6666, 0.6753], ["O", 0.8354, 0.336, 0.6819], ["O", 0.7068, 0.7656, 0.4613], ["O", 0.1302, 0.1308, 0.9814], ["La", 0.6235, 0.6802, 0.889], ["O", 0.7575, 0.3109, 0.9058], ["La", 0.6492, 0.9538, 0.6976], ["O", 0.9763, 0.4556, 0.8975], ["La", 0.1368, 0.976, 0.9122], ["O", 0.9205, 0.0027, 0.9014], ["O", 0.3456, 0.5833, 0.5108], ["O", 0.7619, 0.5815, 0.7153], ["La", 0.43, 0.3931, 0.6543], ["O", 0.0452, 0.7923, 0.5103], ["O", 0.3948, 0.4385, 0.5847], ["O", 0.144, 0.3475, 0.7498], ["O", 0.3777, 0.3858, 0.4255], ["O", 0.4694, 0.9432, 0.4465], ["Al", 0.8729, 0.3895, 0.9294], ["La", 0.3193, 0.0653, 0.6683], ["La", 0.3851, 0.4903, 0.8371], ["O", 0.028, 0.0337, 0.4535], ["O", 0.5794, 0.4055, 0.7016], ["O", 0.193, 0.1383, 0.8791], ["O", 0.2675, 0.8847, 0.6272], ["O", 0.5364, 0.6542, 0.5597], ["La", 0.9979, 0.6533, 0.8755], ["O", 0.7005, 0.1332, 0.641], ["O", 0.5071, 0.8367, 0.7306], ["O", 0.9906, 0.819, 0.957], ["O", 0.3041, 0.9695, 0.9629], ["O", 0.0182, 0.9532, 0.755], ["La", 0.1421, 0.3306, 0.8947], ["O", 0.9273, 0.0911, 0.5358], ["O", 0.629, 0.6437, 0.9806], ["O", 0.8051, 0.4984, 0.9574], ["O", 0.5258, 0.4861, 0.7834], ["Al", 0.1488, 0.0416, 0.7489], ["La", 0.4542, 0.8373, 0.5912], ["O", 0.19, 0.6165, 0.8496], ["O", 0.0196, 0.444, 0.4574], ["O", 0.884, 0.1662, 0.8113], ["O", 0.2175, 0.2081, 0.4542], ["O", 0.2835, 0.4651, 0.9491], ["O", 0.3373, 0.2646, 0.6972], ["O", 0.5819, 0.2664, 0.8492], ["O", 0.1238, 0.3469, 0.5458], ["O", 0.5347, 0.4704, 0.9042], ["La", 0.7576, 0.5773, 0.5616], ["O", 0.1439, 0.3958, 0.6654], ["O", 0.3315, 0.5602, 0.6872], ["O", 0.5762, 0.04, 0.5742], ["O", 0.8254, 0.7768, 0.5506], ["La", 0.1437, 0.606, 0.4998], ["La", 0.0058, 0.4168, 0.5999], ["La", 0.4888, 0.7244, 0.4814], ["La", 0.4636, 0.6269, 0.7363], ["O", 0.4501, 0.8934, 0.5251], ["O", 0.3659, 0.2598, 0.7979], ["La", 0.9292, 0.9805, 0.8274], ["O", 0.3337, 0.9179, 0.8874], ["La", 0.929, 0.245, 0.7568], ["O", 0.4959, 0.962, 0.8036], ["O", 0.9706, 0.2843, 0.955], ["O", 0.4702, 0.2939, 0.9627], ["O", 0.2978, 0.6882, 0.5824], ["Al", 0.8831, 0.9543, 0.7303], ["O", 0.5472, 0.5557, 0.4444], ["O", 0.7608, 0.9371, 0.7656], ["O", 0.6335, 0.1122, 0.4214], ["O", 0.1301, 0.1371, 0.7059], ["O", 0.4412, 0.6745, 0.8589], ["O", 0.4524, 0.2044, 0.623], ["O", 0.7201, 0.9827, 0.8458], ["Al", 0.4415, 0.9651, 0.7546], ["O", 0.5094, 0.9659, 0.6462], ["O", 0.0922, 0.8557, 0.8573], ["Al", 0.6477, 0.3856, 0.8768], ["La", 0.4026, 0.1351, 0.8588], ["O", 0.8431, 0.5666, 0.6193], ["Al", 0.6511, 0.9056, 0.8066], ["O", 0.2876, 0.9701, 0.7434], ["Al", 0.7349, 0.4265, 0.7092], ["O", 0.1274, 0.6395, 0.9787], ["La", 0.0696, 0.041, 0.5898], ["O", 0.9446, 0.6203, 0.8102], ["Al", 0.1752, 0.5485, 0.6797], ["Al", 0.5392, 0.0304, 0.5227], ["O", 0.1368, 0.1337, 0.7904], ["La", 0.119, 0.5535, 0.7821], ["O", 0.8785, 0.8829, 0.4222], ["Al", 0.4169, 0.3973, 0.9292], ["O", 0.8467, 0.8567, 0.6915], ["O", 0.2164, 0.1514, 0.615], ["O", 0.2793, 0.7772, 0.4573], ["O", 0.8212, 0.7619, 0.8982], ["O", 0.755, 0.9489, 0.9569], ["La", 0.0407, 0.2366, 0.4945], ["O", 0.7576, 0.3687, 0.7587], ["O", 0.0708, 0.5947, 0.7159], ["La", 0.7687, 0.1792, 0.5633], ["O", 0.4243, 0.1337, 0.5126], ["La", 0.712, 0.1046, 0.8996], ["La", 0.7477, 0.5807, 0.7916], ["La", 0.2936, 0.7926, 0.8336], ["Al", 0.186, 0.7533, 0.6135], ["Al", 0.9802, 0.746, 0.5556], ["O", 0.926, 0.1866, 0.6182], ["O", 0.1209, 0.6335, 0.6396], ["O", 0.3133, 0.6378, 0.7795], ["Al", 0.3934, 0.5763, 0.5604], ["O", 0.7103, 0.515, 0.855], ["O", 0.4937, 0.8062, 0.9512], ["O", 0.9981, 0.588, 0.5532], ["O", 0.3498, 0.33, 0.8875], ["La", 0.8493, 0.916, 0.4965], ["Al", 0.836, 0.1896, 0.6622], ["O", 0.5167, 0.0845, 0.7292], ["O", 0.6893, 0.0449, 0.5075], ["Al", 0.424, 0.9347, 0.93]]}, "structure_after_r2scan": {"lattice_angstrom": [[11.106, 0.0, 0.0], [0.0, 11.106, 0.0], [0.0, 0.0, 33.699]], "sites_fractional": [["Si", 0.9762, 0.9802, 0.412], ["Ge", 0.2686, 0.2664, 0.4113], ["Si", 0.0291, 0.5003, 0.4152], ["Ge", 0.2296, 0.7312, 0.4104], ["Si", 0.5252, 0.0066, 0.411], ["Ge", 0.7303, 0.2315, 0.4269], ["Si", 0.485, 0.4685, 0.4133], ["Ge", 0.7525, 0.7666, 0.4117], ["Si", 0.1248, 0.3716, 0.3691], ["Ge", 0.3825, 0.1202, 0.3714], ["Si", 0.1158, 0.8741, 0.3699], ["Ge", 0.3819, 0.6179, 0.3709], ["Si", 0.6268, 0.3598, 0.3725], ["Ge", 0.8706, 0.1338, 0.3729], ["Si", 0.6225, 0.8747, 0.3667], ["Ge", 0.8763, 0.6125, 0.3762], ["Si", 0.0005, 0.2466, 0.3302], ["Ge", 0.2465, 0.9998, 0.3307], ["Si", 0.9961, 0.7425, 0.3315], ["Ge", 0.2474, 0.5005, 0.3295], ["Si", 0.5025, 0.2479, 0.3302], ["Ge", 0.751, 0.004, 0.3298], ["Si", 0.5002, 0.7469, 0.3292], ["Ge", 0.7436, 0.4959, 0.3321], ["Si", 0.1223, 0.125, 0.2884], ["Ge", 0.3778, 0.375, 0.2884], ["Si", 0.1223, 0.625, 0.2884], ["Ge", 0.3778, 0.875, 0.2884], ["Si", 0.6223, 0.125, 0.2884], ["Ge", 0.8778, 0.375, 0.2884], ["Si", 0.6223, 0.625, 0.2884], ["Ge", 0.8778, 0.875, 0.2884], ["Si", 0.0027, 0.0, 0.2472], ["Ge", 0.2472, 0.25, 0.2472], ["Si", 0.0027, 0.5, 0.2472], ["Ge", 0.2472, 0.75, 0.2472], ["Si", 0.5027, 0.0, 0.2472], ["Ge", 0.7472, 0.25, 0.2472], ["Si", 0.5027, 0.5, 0.2472], ["Ge", 0.7472, 0.75, 0.2472], ["Si", 0.1223, 0.375, 0.206], ["Ge", 0.3778, 0.125, 0.206], ["Si", 0.1223, 0.875, 0.206], ["Ge", 0.3778, 0.625, 0.206], ["Si", 0.6223, 0.375, 0.206], ["Ge", 0.8778, 0.125, 0.206], ["Si", 0.6223, 0.875, 0.206], ["Ge", 0.8778, 0.625, 0.206], ["Si", 0.0027, 0.25, 0.1648], ["Ge", 0.2472, 0.0, 0.1648], ["Si", 0.0027, 0.75, 0.1648], ["Ge", 0.2472, 0.5, 0.1648], ["Si", 0.5027, 0.25, 0.1648], ["Ge", 0.7472, 0.0, 0.1648], ["Si", 0.5027, 0.75, 0.1648], ["Ge", 0.7472, 0.5, 0.1648], ["Si", 0.1223, 0.125, 0.1236], ["Ge", 0.3778, 0.375, 0.1236], ["Si", 0.1223, 0.625, 0.1236], ["Ge", 0.3778, 0.875, 0.1236], ["Si", 0.6223, 0.125, 0.1236], ["Ge", 0.8778, 0.375, 0.1236], ["Si", 0.6223, 0.625, 0.1236], ["Ge", 0.8778, 0.875, 0.1236], ["Si", 0.0, 0.9999, 0.0829], ["Ge", 0.2459, 0.2557, 0.0824], ["Si", 0.9997, 0.5024, 0.0815], ["Ge", 0.2514, 0.7483, 0.0818], ["Si", 0.4982, 0.0012, 0.084], ["Ge", 0.7502, 0.251, 0.0817], ["Si", 0.4991, 0.503, 0.0812], ["Ge", 0.7467, 0.7541, 0.0829], ["Si", 0.1181, 0.3761, 0.0392], ["Ge", 0.3871, 0.1365, 0.0436], ["Si", 0.1226, 0.8754, 0.0432], ["Ge", 0.3819, 0.6312, 0.0363], ["Si", 0.6241, 0.3796, 0.0417], ["Ge", 0.8817, 0.1245, 0.0396], ["Si", 0.6122, 0.8743, 0.043], ["Ge", 0.8837, 0.6398, 0.0411], ["Si", 0.0255, 0.2259, 0.9984], ["Ge", 0.2394, 0.022, 0.0083], ["Si", 0.0284, 0.741, 0.9984], ["Ge", 0.2288, 0.5201, 0.9982], ["Si", 0.5296, 0.2349, 0.0016], ["Ge", 0.724, 0.0133, 0.0045], ["Si", 0.5273, 0.7405, 0.9953], ["Ge", 0.7346, 0.5301, 0.0042], ["La", 0.3053, 0.2264, 0.5625], ["La", 0.5076, 0.2685, 0.7536], ["Al", 0.8559, 0.8684, 0.9305], ["O", 0.1548, 0.3664, 0.8284], ["La", 0.2665, 0.9995, 0.4798], ["O", 0.8129, 0.3561, 0.5598], ["O", 0.8308, 0.08, 0.7078], ["O", 0.6398, 0.7249, 0.8129], ["O", 0.1675, 0.0819, 0.5316], ["O", 0.6316, 0.1382, 0.9876], ["O", 0.5071, 0.0384, 0.9147], ["O", 0.0297, 0.802, 0.5953], ["O", 0.1224, 0.613, 0.4245], ["Al", 0.1931, 0.2556, 0.7941], ["Al", 0.1667, 0.2744, 0.7057], ["Al", 0.5416, 0.085, 0.6227], ["La", 0.8928, 0.6485, 0.6769], ["O", 0.8209, 0.3193, 0.6781], ["O", 0.6967, 0.7609, 0.4601], ["O", 0.1273, 0.1251, 0.9852], ["La", 0.6121, 0.6731, 0.8869], ["O", 0.7483, 0.3019, 0.9128], ["La", 0.6312, 0.9379, 0.6965], ["O", 0.9657, 0.444, 0.8993], ["La", 0.1256, 0.9672, 0.9128], ["O", 0.9088, 0.9906, 0.9018], ["O", 0.3356, 0.5715, 0.5096], ["O", 0.7501, 0.5551, 0.7168], ["La", 0.3997, 0.3835, 0.6534], ["O", 0.0267, 0.7776, 0.5118], ["O", 0.3805, 0.4233, 0.5833], ["O", 0.119, 0.3297, 0.7523], ["O", 0.3763, 0.3787, 0.4264], ["O", 0.4601, 0.9319, 0.4451], ["Al", 0.8678, 0.3799, 0.933], ["La", 0.3003, 0.0484, 0.6697], ["La", 0.373, 0.4771, 0.8361], ["O", 0.0251, 0.0253, 0.4541], ["O", 0.5621, 0.394, 0.6962], ["O", 0.1888, 0.1322, 0.8836], ["O", 0.2453, 0.8645, 0.6275], ["O", 0.518, 0.6435, 0.5613], ["La", 0.9819, 0.6381, 0.8755], ["O", 0.6825, 0.1137, 0.6422], ["O", 0.4899, 0.8201, 0.7294], ["O", 0.9801, 0.8149, 0.9599], ["O", 0.2941, 0.9576, 0.9644], ["O", 0.9949, 0.9443, 0.7575], ["La", 0.135, 0.3259, 0.8959], ["O", 0.9152, 0.0779, 0.5353], ["O", 0.6287, 0.6401, 0.9842], ["O", 0.8116, 0.4944, 0.9617], ["O", 0.5086, 0.4689, 0.7814], ["Al", 0.1307, 0.0252, 0.7509], ["La", 0.4275, 0.8267, 0.5903], ["O", 0.1742, 0.6012, 0.8508], ["O", 0.0096, 0.4384, 0.4577], ["O", 0.8664, 0.1396, 0.8191], ["O", 0.207, 0.2066, 0.4546], ["O", 0.2749, 0.4629, 0.9517], ["O", 0.3246, 0.257, 0.7042], ["O", 0.5728, 0.2472, 0.8613], ["O", 0.1112, 0.3304, 0.5483], ["O", 0.5304, 0.4675, 0.9106], ["La", 0.7357, 0.5593, 0.5621], ["O", 0.1363, 0.3788, 0.6671], ["O", 0.3122, 0.5527, 0.6873], ["O", 0.5503, 0.0459, 0.5737], ["O", 0.8052, 0.758, 0.5499], ["La", 0.1319, 0.5959, 0.502], ["La", 0.9859, 0.4024, 0.6015], ["La", 0.4782, 0.7165, 0.4818], ["La", 0.4456, 0.6153, 0.7363], ["O", 0.436, 0.8854, 0.5247], ["O", 0.3507, 0.2472, 0.7994], ["La", 0.9053, 0.9455, 0.8296], ["O", 0.3225, 0.9056, 0.889], ["La", 0.9039, 0.2155, 0.7632], ["O", 0.4752, 0.9373, 0.8031], ["O", 0.9701, 0.2788, 0.9579], ["O", 0.456, 0.2901, 0.9659], ["O", 0.2735, 0.6697, 0.5806], ["Al", 0.8618, 0.9373, 0.7317], ["O", 0.5467, 0.5433, 0.4475], ["O", 0.7393, 0.9233, 0.7666], ["O", 0.624, 0.106, 0.4228], ["O", 0.1176, 0.1206, 0.7077], ["O", 0.4261, 0.6612, 0.8603], ["O", 0.4313, 0.1907, 0.6279], ["O", 0.6949, 0.9467, 0.8484], ["Al", 0.4204, 0.9438, 0.7542], ["O", 0.4903, 0.9497, 0.6446], ["O", 0.0778, 0.8417, 0.8591], ["Al", 0.6373, 0.3757, 0.884], ["La", 0.3935, 0.1272, 0.8612], ["O", 0.8221, 0.551, 0.6199], ["Al", 0.6299, 0.8819, 0.8058], ["O", 0.2657, 0.947, 0.7451], ["Al", 0.7192, 0.4027, 0.7068], ["O", 0.1214, 0.6369, 0.9832], ["La", 0.0561, 0.0216, 0.5889], ["O", 0.9256, 0.6026, 0.8105], ["Al", 0.157, 0.5338, 0.6802], ["Al", 0.5245, 0.0223, 0.5224], ["O", 0.1236, 0.1167, 0.7925], ["La", 0.102, 0.5375, 0.7828], ["O", 0.8701, 0.8813, 0.4217], ["Al", 0.4073, 0.3944, 0.9315], ["O", 0.8258, 0.8368, 0.694], ["O", 0.2016, 0.1319, 0.6157], ["O", 0.2687, 0.7714, 0.4591], ["O", 0.8118, 0.7514, 0.9003], ["O", 0.7462, 0.9432, 0.9584], ["La", 0.0306, 0.2274, 0.497], ["O", 0.7296, 0.3341, 0.7555], ["O", 0.0543, 0.5796, 0.7165], ["La", 0.7552, 0.1611, 0.5654], ["O", 0.4119, 0.1248, 0.5095], ["La", 0.7011, 0.0963, 0.8968], ["La", 0.7283, 0.5485, 0.7915], ["La", 0.2784, 0.779, 0.8352], ["Al", 0.1636, 0.7333, 0.6132], ["Al", 0.9589, 0.7273, 0.5563], ["O", 0.9099, 0.1587, 0.619], ["O", 0.0997, 0.6122, 0.6393], ["O", 0.2977, 0.6232, 0.7808], ["Al", 0.3775, 0.5623, 0.5597], ["O", 0.6957, 0.4982, 0.8571], ["O", 0.4869, 0.7976, 0.9531], ["O", 0.9823, 0.5707, 0.5538], ["O", 0.3426, 0.3292, 0.8894], ["La", 0.8387, 0.9034, 0.4973], ["Al", 0.8205, 0.1692, 0.6627], ["O", 0.4896, 0.0634, 0.7274], ["O", 0.6762, 0.0271, 0.5092], ["Al", 0.4137, 0.9241, 0.9311]]}, "definitions": "The barrier for holes is the channel's valence edge less the insulator's, and that for electrons is the insulator's conduction edge less the channel's. By our own rule, the glass's valence edge passes over one filled level for every 20 anions, which in oxides usually puts it 0.2 to 0.7 eV under the highest, and with nitrogen can put it further. Its conduction edge passes over up to as many empty levels that are spread over fewer than ten atoms.", "run_times": ["r²SCAN and HSE06 on the channel's crystal in our DFT code (8 atoms): 40 s on 16 vCPUs (AMD EPYC).", "melt, quench and vibrations of the glass with PET-MAD, 6 runs (100 atoms): 806 to 864 s each on 4 vCPUs (Intel Xeon).", "r²SCAN relaxation of the glass in our DFT code, 6 runs (100 atoms): 93 to 363 s each on 16 vCPUs (AMD EPYC, Intel Xeon).", "levels of the glass in our DFT code, once with HSE06 and twice with dielectric-dependent PBE0, 6 runs (100 atoms): 216 to 385 s each on 16 vCPUs (AMD EPYC).", "melt and quench of the insulator on the channel with PET-MAD, 10 runs (224 atoms): 585 to 1,406 s each on 16 vCPUs (AMD EPYC, Intel Xeon).", "r²SCAN relaxation of the stack in our DFT code, 10 runs (224 atoms): 235 to 624 s each on 16 vCPUs (AMD EPYC, Intel Xeon)."]}